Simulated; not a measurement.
{"formula": "FePt5", "space_group": "Amm2", "property": "electric field gradients and quadrupole couplings", "method": {"name": "r²SCAN", "program": "dft", "known_error": "These runs use the DFT code's usual PAW data, as the ground state did."}, "notes": ["The gradients are for atoms at rest. Vzz is the tensor's principal value of largest size. A site's number counts its element's sites in the structure's order.", "Spin–orbit coupling is left out, which can move the gradients at and beside Pt. In our tests it moved some heavy elements' by next to nothing, and Bi's in Bi₂Se₃ by over half.", "The gradients are those of the magnetic state, whose order, uneven filling of the orbitals or slight distortion can give a site a gradient or an asymmetry that the structure's symmetry forbids. Where it makes a site's atoms differ, the largest is given.", "The remaining notes are on the crystal's structure and ground state.", "r²SCAN puts the magnetic metals Cr, Fe and Co too low in energy beside many of their compounds, so one that has been made can seem unstable, most of all where that element is among its competing phases.", "r²SCAN can give a metal moments that are too large, or that the real one lacks, and can choose the wrong order."], "caution": "Some of these results are doubtful; see the notes after them.", "structure": {"cell": {"a": 4.589, "b": 2.755, "c": 14.221}, "sites": [["Fe", "2a", 0, 0, 0], ["Pt", "2a", 0, 0, 0.3384], ["Pt", "2a", 0, 0, 0.6581], ["Pt", "2b", 0.5, 0, 0.1129], ["Pt", "2b", 0.5, 0, 0.4475], ["Pt", "2b", 0.5, 0, 0.7799]], "relaxed_in": "r²SCAN", "starting_structure": "a calculated one from the Alexandria database"}, "values": {"sites": {"Fe": {"Vzz_1e21_V_per_m2": 3.76, "asymmetry": 0.17}, "Pt1": {"Vzz_1e21_V_per_m2": 5.66, "asymmetry": 0.2, "Vzz_axis": "along c"}, "Pt2": {"Vzz_1e21_V_per_m2": 2.58, "asymmetry": 0.66, "Vzz_axis": "along c"}, "Pt3": {"Vzz_1e21_V_per_m2": 3.6, "asymmetry": 0.71, "Vzz_axis": "along c"}, "Pt4": {"Vzz_1e21_V_per_m2": 2.42, "asymmetry": 0.52, "Vzz_axis": "along b (towards a neighbouring Pt)"}, "Pt5": {"Vzz_1e21_V_per_m2": 2.28, "asymmetry": 0.16, "Vzz_axis": "along b (towards a neighbouring Pt)"}}}, "ground_state": {"method": "r²SCAN", "program": "dft", "energy_above_hull_meV_per_atom": 91, "magnetic_order": "ferromagnetic"}, "notes_on_the_results": {"notes": ["At Pt3, a coarser mesh of k-points changes the gradient by 14%.", "At Pt4, a coarser mesh of k-points changes the gradient by 18%.", "At Pt5, a coarser mesh of k-points changes the gradient by 18%.", "By Löwdin's projections in the DFT code, Pt1's d orbitals hold 9.03 electrons, and dxy + dx²−y² − (dxz + dyz)/2 − dz² is −0.05, with z along the axis of Vzz; Pt2's d orbitals hold 9.02 electrons, and dxy + dx²−y² − (dxz + dyz)/2 − dz² is −0.09, with z along the axis of Vzz; Pt3's d orbitals hold 8.96 electrons, and dxy + dx²−y² − (dxz + dyz)/2 − dz² is +0.04, with z along the axis of Vzz. These counts move charge from anions to cations, so they compare only between sites with like neighbours, and to about 0.03 electron. A positive imbalance makes Vzz more positive, but uneven p orbitals, which aren't counted, often outweigh it.", "The gradient at Pt1, Pt2, Pt3, Pt4 and Pt5 is what is left of large parts that cancel.", "At Fe, a coarser mesh of k-points may change the gradient by up to a quarter, or by 0.04 × 10²¹ V/m² where it is small.", "We haven't compared a gradient at Pt1, Pt2, Pt3, Pt4 and Pt5 with measurement, so the known error doesn't cover it.", "The remaining notes are on the crystal's structure and ground state.", "The crystal lies 91 meV per atom above another structure of this formula, one from OQMD in space group Cmmm."]}, "run_times": {"this_property": ["r²SCAN single point with electric field gradients (6 atoms, 4,500 k-points, spin-polarised): 95 s on 16 vCPUs (Intel Xeon).", "r²SCAN single point with electric field gradients on a coarser k-mesh as a check (6 atoms, 2,304 k-points, spin-polarised): 92 s on 16 vCPUs (Intel Xeon).", "r²SCAN single point (6 atoms, 960 k-points, spin-polarised): 3.4 min on 4 vCPUs (Intel Xeon).", "Together these used 63 vCPU-minutes."]}}